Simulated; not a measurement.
{"formula": "RbGaCr2O8", "space_group": "C2/m", "property": "point defect", "of": {"defect": "F on O's site", "site": ["O", "4i", 0.3231, 0, 0.8794]}, "method": {"name": "r²SCAN supercell at one k-point, searched from several starting structures in PBEsol, corrected for its size, and set against HSE06's band edges", "program": "VASP 6.6.1, with our DFT code for the band edges and the permittivity, and pydefect 0.10.1 for the correction"}, "notes": ["Charges from +1 to −1 were calculated, in a supercell of 48 atoms whose images lie 9.7 Å apart. There, at one mean-value k-point, away from Γ, VASP relaxed twelve defect structures with PBEsol, and then, with r²SCAN, the best at each charge that the defect held. A relaxation stops, often at its first step in the second functional, once it is predicted to gain under 4 meV more in the first or 8 meV in the second, and that gain is counted. One that runs out of steps may have up to 50 meV left. The size correction (after Kumagai and Oba) uses a static permittivity of 5.4 to 9.1 by axis. Of three sites it is on the one that is lowest at a charge of +1, by 0.10 and 0.20 eV in PBEsol. Its other charges were started only there, and on another site its levels may differ.", "Each charge's spin was chosen at a k-point that splits degenerate levels, and in PBEsol unless another came close there, so a higher one may be the true one. Only the nearest neighbours are listed, so longer bonds may be left out. In such a compound of Cr, HSE06's gap may be too wide as well as too narrow, and the levels' depths err with it. The edges' error also passes into the formation energies of charged states, and of those with a shallow or localised carrier.", "The remaining notes are on the crystal's structure and ground state.", "In a chromate or an alkali metal's vanadate, the gap in r²SCAN can be too wide, as four were by 15 to 23% in our tests."], "caution": "Some of these results are doubtful; see the notes after them.", "structure": {"cell": {"a": 8.59, "b": 5.442, "c": 8.035, "beta": 95.94}, "sites": [["Rb", "2a", 0, 0, 0], ["Ga", "2c", 0, 0, 0.5], ["Cr", "4i", 0.3771, 0, 0.695], ["O", "4i", 0.2278, 0, 0.5518], ["O", "4i", 0.3231, 0, 0.8794], ["O", "8j", 0.0159, 0.2491, 0.327]], "relaxed_in": "r²SCAN", "starting_structure": "a calculated one from the Materials Cloud three-dimensional crystals database, as copied in the data set Massive Atomic Diversity"}, "values": {"host_band_gap_eV": 3.76, "stable_charges": [1, 0], "further_charges_may_be_stable": true, "transition_levels": [{"charges": "+1/0", "above_valence_band_eV": 2.27, "below_conduction_band_eV": 1.49}], "formation_energy_with_fermi_level_at_valence_band_top_eV": {"+1": -1.22, "0": 1.05}, "formation_energy_with_fermi_level_in_mid_gap_eV": 0.66, "growth_for_these_energies": {"chemical_potentials_from_elements_at_0_K_eV": {"F": -2.55, "O": -0.57}, "in_equilibrium_with": ["solid Ga₂O₃ from the Materials Project", "solid Rb₂Cr₂O₇ from the Materials Project", "solid RbCr₃O₈ from the Materials Project", "solid Rb₂GaF₅ (structure by analogy)"]}, "unpaired_electrons": {"+1": 0, "0": 1}, "capture_of_a_carrier": {"charge_before": 0, "captures": "hole", "zero_phonon_line_eV": 2.27, "relaxation_energy_eV": 0.9, "mean_phonon_energy_meV": 79, "huang_rhys_factor": 11.5, "classical_barrier_to_nonradiative_capture_eV": 0.52, "emission_peak_if_radiative_eV": 1.37, "emission_width_at_300_K_eV": 0.66}}, "ground_state": {"method": "r²SCAN", "program": "our DFT code", "energy_above_hull_meV_per_atom": 0, "magnetic_order": "none"}, "notes_on_the_results": {"notes": ["Aligned by the mean electrostatic potential, HSE06's valence-band top lies 0.67 eV below r²SCAN's, and its conduction-band bottom 0.44 eV above r²SCAN's, whose gap is 2.65 eV with the supercell's settings. Unless it is said below, a deep level stays put while those edges move, so its depth changes by that edge's shift.", "At a charge of +1, it has 1 Cr at 1.73 Å, where O had 1 Cr at 1.60 Å. At a charge of 0, with one unpaired electron and 86% of the atoms' spin on one Cr, it has 1 Cr at 1.77 Å, where O had 1 Cr at 1.60 Å. At a charge of −1, with two unpaired electrons and 81% of the atoms' spin on one Cr, it has 1 Cr at 1.82 Å, where O had 1 Cr at 1.60 Å.", "By these energies the crystal can't form from O₂ at 1000 K and 1 bar (−1.10 eV for O), so the growth that needs the least of that gas is taken, whether or not it is the best.", "At a charge of 0 the defect can capture a hole from the valence-band top, which frees 2.27 eV. The atoms then move, by 2.6 amu^½ Å in mass-weighted distance, and give 0.90 eV to phonons, so the emission peaks at 1.37 eV. Of that relaxation, 0.32 eV is the correction for the cell's size, mostly for the ions' polarisation beyond it. The motion and its forces are only those within the cell. By the forces that set off that motion, the phonons' mean energy is 79 meV, and so the Huang–Rhys factor is 11. That makes the band 0.63 eV wide at half its height in the cold, and 0.66 eV at 300 K. The two states' parabolas cross 0.52 eV up, which is the classical barrier to capture without light. Any error in HSE06's gap passes into these energies. Stiff modes rule the phonons' mean energy, so the Huang–Rhys factor is a lower bound. The hole is taken from its band's edge, though by this method it first traps itself in this crystal, by 0.38 eV, which would lower the zero-phonon line by as much. In our tests in GaN, this method's emission peaks were 0.15 to 0.9 eV too low.", "At a charge of −1, but for the move of the conduction-band bottom to HSE06's, electrons are bound hardly more deeply than in the perfect crystal, if at all, and may lie on the host. So that charge isn't counted. Whether a charge more negative than 0 is stable isn't known, since that turns on an energy that this method can't give.", "These numbers aren't settled, and are only for information. With the Fermi level at the valence-band top, the formation energy came out at 4.27 eV at a charge of −1. Counted from the valence-band top, the runs put the level (0/−1) at 3.22 eV.", "With the Fermi level less than 1.22 eV above the valence-band top its energy is below zero, so it would form until it had pushed the Fermi level back."], "on_the_method": {"known_error": "Twenty donors' levels were 0.15 eV from measured ones on average, but the seven deeper than 0.1 eV were 0.4 off and the worst 1.4; formation energies were 0.5 eV off for Schottky and Frenkel pairs, nearly all in halides, and a like calculation of neutral oxygen vacancies was 0.8 eV off."}}, "run_times": {"this_property": ["Our DFT code, r²SCAN single point (12 atoms, 48 k-points): 9 s on 4 vCPUs (Intel Xeon).", "Our DFT code, HSE06 single point with band energies (12 atoms, 63 k-points, bands at 5 k-points): 86 s on 16 vCPUs (AMD EPYC).", "Our DFT code, r²SCAN single point with band energies (12 atoms, 108 k-points, bands at 4 k-points): 12 s on 4 vCPUs (Intel Xeon).", "Our DFT code, r²SCAN DFPT Γ-point phonons, permittivity and Born charges with their ground state (12 atoms, 96 k-points, further k-points of its own for the field's response): 29 s on 16 vCPUs (AMD EPYC).", "pydefect, finite-size charge corrections, 14 runs: 1 to 3 s each on 4 vCPUs (AMD EPYC), summing to 30 s.", "Its runs, timed or not, include those on the perfect crystal, and any on an element, but not those behind its hull of competing phases."]}}